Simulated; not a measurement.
{"formula": "BeSiN2", "space_group": "I-42d", "property": "elastic stiffness", "method": {"name": "r²SCAN, from the stresses under strains of about 1% with the atoms relaxed, at 0 K", "program": "dft", "known_error": "In our tests of r²SCAN on semiconductors and insulators without moments, the bulk modulus was typically 6% from the measured one (167 crystals), and the shear modulus 4%, mostly too high (57)."}, "notes": ["The constants are the independent ones, in Voigt's notation, with x along a and y in the plane of a and b.", "The first three moduli are a polycrystal's, as Hill's means of Reuss's and Voigt's bounds, and they give the sound speeds and the Debye temperature. The hydrostatic bulk modulus is a single crystal's, in the limit of zero pressure. The minimum conductivity is Cahill's estimate of what vibrations alone would carry in the same solid fully disordered, at high temperature, and isn't the crystal's.", "An elastically stable crystal can still have unstable vibrations.", "The remaining notes are on the crystal's structure and ground state.", "The gap in r²SCAN is typically 20 to 30% too narrow, by our tests."], "structure": {"cell": {"a": 4.051, "c": 8.116}, "sites": [["Be", "4a", 0, 0, 0], ["Si", "4b", 0, 0, 0.5], ["N", "8d", 0.2558, 0.25, 0.125]], "relaxed_in": "r²SCAN", "starting_structure": "a calculated one from the Alexandria database"}, "values": {"bulk_modulus_GPa": 238, "shear_modulus_GPa": 188, "young_modulus_GPa": 447, "poisson_ratio": 0.19, "elastically_stable": true, "elastic_constants_GPa": {"C11": 389, "C12": 149, "C13": 161, "C33": 427, "C44": 256, "C66": 243}, "density_g_per_cm3": 3.25, "hydrostatic_bulk_modulus_GPa": 238, "bulk_modulus_bounds_GPa": [238, 239], "shear_modulus_bounds_GPa": [177, 200], "universal_anisotropy_index": 0.67, "bulk_over_shear_modulus": 1.26, "young_moduli_along_x_y_z_GPa": [305, 305, 330], "linear_compressibilities_along_x_y_z_per_TPa": [1.49, 1.49, 1.22], "longitudinal_sound_speed_km_per_s": 12.3, "transverse_sound_speed_km_per_s": 7.62, "mean_sound_speed_km_per_s": 8.4, "debye_temperature_K": 1234, "minimum_lattice_thermal_conductivity_W_per_m_K": 3.7}, "measured": ["Measured on BeSiN2 (wurtzite, P63mc): density 3.24 g/cm³ (X-ray density).", "Measured on BeSiN2 (wurtzite, P63mc): density 3.12 g/cm³ (pycnometric)."], "ground_state": {"method": "r²SCAN", "program": "dft", "energy_above_hull_meV_per_atom": 0, "magnetic_order": "none"}, "run_times": {"this_property": ["r²SCAN relaxation in a fixed cell for the elastic constants, 4 runs (8 atoms, 245 k-points, 4 steps): 7 to 10 s each on 4 vCPUs (AMD EPYC), summing to 34 s."]}}